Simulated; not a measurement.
{"series": "Al(hfac)* (hfac is hexafluoroacetylacetonate, C5HO2F6), on the clean faces of conductors", "what_changes": "the face", "about": "These values are gathered from the members' own records, and the series may have further members that aren't given here. A pair of members is compared in the methods that have both. The methods disagree on it if two put it in opposite orders, each by more than any stated margin, and it's otherwise too close to tell if one is within that margin. Signs are counted likewise. A percentage is null where the mean size is within the margin. Agreement between methods doesn't show that they're right.", "quantities": [{"quantity": "the energy of Al(solid) + 2 H2O(g) + 5 CH4(g) + 6 HF(g) → Al(hfac)* + 14.5 H2(g), in eV", "methods_and_checks": ["Plane-wave PAW DFT. rev-vdW-DF2 made the structures and vibrations, from starts that learned potentials proposed, and r²SCAN+rVV10, optB88-vdW and RPBE are single points on those structures. optB88-vdW is close kin to rev-vdW-DF2, so their agreement shows little, and RPBE has no dispersion, so it binds large fragments too weakly. A star marks what is adsorbed. Each fragment is alone in its cell on a clean face, where a film that grows is crowded and rough. Energies are electronic, with no zero-point energy unless they say so. Against 9 binding energies of H, O and small molecules on Ru, Rh and Ir, derived from measurements, the mean absolute error was 0.33 eV (29% of the mean size) in rev-vdW-DF2, 0.49 (43%) in r²SCAN+rVV10, 0.33 (29%) in optB88-vdW and 0.29 (25%) in RPBE. In rev-vdW-DF2, all of them were too strong. RPBE's error is mostly that of NH₃ and two alkanes, which it binds too weakly or not at all. In rev-vdW-DF2, 7 differences between them of over 0.2 eV (0.61 on average) were 25% off, and 100% had the right sign. So rev-vdW-DF2 missed our pass mark (0.2 eV and 25%, with differences under 50% off and 85% right in sign). Trends between faces are barely tested. No measured case had a halogen, a precursor or a large ligand, or was on Mo or a compound. In all 26 whole reactions that were checked against tabulated enthalpies (of metal halides, carbonyls and RuO₄), all four methods put the way from the gaseous precursor to the film too far uphill, by a mean 1.6 to 1.9 eV a molecule (47% to 57% of the mean size). Their spread doesn't show this error, and how it's shared among the steps is unknown."], "members": [{"member": "Cu(111)", "rev-vdW-DF2": 7.45, "r²SCAN+rVV10": 8.05, "optB88-vdW": 6.99, "RPBE": 9.74}, {"member": "Ir(111)", "rev-vdW-DF2": 6.01, "r²SCAN+rVV10": 6.2, "optB88-vdW": 5.6, "RPBE": 9.68}, {"member": "Rh(100)", "rev-vdW-DF2": 5.72, "r²SCAN+rVV10": 5.8, "optB88-vdW": 5.33, "RPBE": 9.5}, {"member": "Rh(111)", "rev-vdW-DF2": 5.99, "r²SCAN+rVV10": 6.19, "optB88-vdW": 5.54, "RPBE": 9.78}, {"member": "Rh(211)", "rev-vdW-DF2": 4.79, "r²SCAN+rVV10": 4.94, "optB88-vdW": 4.4, "RPBE": 8.28}, {"member": "Ru(0001)", "rev-vdW-DF2": 5.72, "r²SCAN+rVV10": 5.95, "optB88-vdW": 5.34, "RPBE": 9.73}, {"member": "η₂-CuAl(001)", "rev-vdW-DF2": 6.45, "r²SCAN+rVV10": 7.16, "optB88-vdW": 5.82, "RPBE": 9.72}, {"member": "θ-CuAl₂(001)", "rev-vdW-DF2": 6.97, "r²SCAN+rVV10": 7.55, "optB88-vdW": 6.42, "RPBE": 10.14}, {"member": "θ-CuAl₂(101)", "rev-vdW-DF2": 7.1, "r²SCAN+rVV10": 7.61, "optB88-vdW": 6.59, "RPBE": 10.12}], "agreement": {"margin": 0.05, "all methods but RPBE": {"on_each_member's_sign": {"agree": 9, "disagree": 0}, "on_each_pair's_order": {"agree": 34, "disagree": 0, "too_close_to_tell": 2}}, "all methods": {"on_each_member's_sign": {"agree": 9, "disagree": 0}, "on_each_pair's_order": {"agree": 23, "disagree": 4, "too_close_to_tell": 9}}, "r²SCAN+rVV10 against rev-vdW-DF2": {"on_each_member's_sign": {"agree": 9, "disagree": 0}, "on_each_pair's_order": {"agree": 34, "disagree": 0, "too_close_to_tell": 2}, "mean_difference": 0.361, "mean_absolute_difference_as_percent_of_the_mean_size": 5.8, "mean_absolute_difference_in_changes_between_members_as_percent_of_their_mean_size": 28.0}, "optB88-vdW against rev-vdW-DF2": {"on_each_member's_sign": {"agree": 9, "disagree": 0}, "on_each_pair's_order": {"agree": 34, "disagree": 0, "too_close_to_tell": 2}, "mean_difference": -0.463, "mean_absolute_difference_as_percent_of_the_mean_size": 7.4, "mean_absolute_difference_in_changes_between_members_as_percent_of_their_mean_size": 10.0}, "RPBE against rev-vdW-DF2": {"on_each_member's_sign": {"agree": 9, "disagree": 0}, "on_each_pair's_order": {"agree": 23, "disagree": 3, "too_close_to_tell": 10}, "mean_difference": 3.39, "mean_absolute_difference_as_percent_of_the_mean_size": 54.3, "mean_absolute_difference_in_changes_between_members_as_percent_of_their_mean_size": 60.9}}}]}